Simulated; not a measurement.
{"formula": "Rb2KYF6", "space_group": "Fm-3m", "property": "elastic stiffness", "method": {"name": "r²SCAN, from the stresses under small strains with the atoms relaxed, at 0 K", "program": "dft", "known_error": "In our tests of r²SCAN on semiconductors and insulators without moments, the bulk modulus was typically 6% from the measured one (167 crystals), and the shear modulus 4%, mostly too high (57)."}, "notes": ["The remaining notes are on the crystal's structure and ground state.", "The gap of a halide in r²SCAN is typically 25 to 35% too narrow, by our tests."], "caution": "Some of these results are doubtful; see the notes after them.", "structure": {"cell": {"a": 9.317}, "sites": [["Rb", "8c", 0.25, 0.25, 0.25], ["K", "4a", 0, 0, 0], ["Y", "4b", 0.5, 0.5, 0.5], ["F", "24e", 0.2685, 0, 0]], "relaxed_in": "r²SCAN", "starting_structure": "a calculated one from the Materials Cloud three-dimensional crystals database, as copied in the data set Massive Atomic Diversity"}, "values": {"bulk_modulus_GPa": null, "shear_modulus_GPa": null, "young_modulus_GPa": null, "poisson_ratio": null, "elastically_stable": null, "elastic_constants_GPa": null, "density_g_per_cm3": 3.39}, "ground_state": {"method": "r²SCAN", "program": "dft", "energy_above_hull_meV_per_atom": 37, "magnetic_order": "none"}, "notes_on_the_results": {"notes": ["A strain of about 1% moves atoms by up to 0.17 Å, too far for the stresses to be taken as linear in it, so there are no reliable elastic constants. The crystal is very soft along that motion, or unstable. Atoms of the site Rb move furthest, one of them roughly along b, under the strain ε₂ = +1%, ε₅ = −1.5%.", "A linear fit to the stresses all the same gives, in GPa, C₁₁ = 75.5, C₁₂ = 7.7, C₄₄ = −1.4 (atoms relaxed under strains of about 1%). By those the crystal would be mechanically unstable, but such a fit can't show that it is. These numbers may be far off, and don't count as results.", "The remaining notes are on the crystal's structure and ground state.", "Another structure of this formula, one from the Materials Project in space group P2_1/c, lies 31 meV per atom below the crystal."]}, "run_times": {"this_property": ["r²SCAN relaxation in a fixed cell for the elastic constants, 2 runs (10 atoms, 5×5×5 k-mesh, 6 steps): 11 s each on 16 vCPUs (AMD EPYC)."]}}